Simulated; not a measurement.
{"formula": "Li4AuI5", "space_group": "R3m", "property": "band gap", "method": {"name": "HSE06, without phonons or spin–orbit coupling, but for the values that name the coupling", "program": "dft", "known_error": "In our tests on 150 semiconductors to which it gave 1 to 4 eV, HSE06 missed the measured gap by 0.3 eV on average, and was up to about 1 eV too narrow in ionic ones."}, "notes": ["The change that spin–orbit coupling makes to the gap is from HSE06 made self-consistent with it.", "In our tests on 16 gaps under 4 eV, HSE06 with the coupling was 0.2 eV narrower than measured on average, and it can be 1 eV narrower in an ionic crystal."], "values": {"band_gap_eV": 2.18, "gap_type": "direct", "valence_top_at": "Γ", "conduction_bottom_at": "Γ", "least_direct_gap_eV": 2.18, "band_gap_with_spin_orbit_eV": 2.0, "least_direct_gap_with_spin_orbit_eV": 2.0}, "structure": {"cell": {"a": 4.527, "c": 54.523}, "sites": [["Li", "3a", 0, 0, 0], ["Li", "3a", 0, 0, 0.1997], ["Li", "3a", 0, 0, 0.3994], ["Li", "3a", 0, 0, 0.5999], ["Au", "3a", 0, 0, 0.7998], ["I", "3a", 0, 0, 0.0506], ["I", "3a", 0, 0, 0.2504], ["I", "3a", 0, 0, 0.4498], ["I", "3a", 0, 0, 0.6505], ["I", "3a", 0, 0, 0.8513]], "relaxed_in": "r²SCAN+rVV10", "starting_structure": "a calculated one from the Alexandria database"}, "ground_state": {"method": "r²SCAN+rVV10", "program": "dft", "energy_above_hull_meV_per_atom": 49, "band_gap_eV": 1.44, "band_gap_with_spin_orbit_eV": 1.32, "magnetic_order": "none"}, "run_times": {"this_property": ["HSE06 single point with band energies (10 atoms, 64 k-points, bands at 1 k-point): 34 s on 16 vCPUs (Intel Xeon).", "HSE06 single point (10 atoms, 16 k-points): 6 s on 16 vCPUs (AMD EPYC).", "HSE06+SOC single point (10 atoms, 16 k-points): 72 s on 16 vCPUs (Intel Xeon).", "Together these used 30 vCPU-minutes."]}}